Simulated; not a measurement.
{"material": "amorphous Hf₀.₇B₀.₃O₁.₈₅ on monolayer MoS₂", "family": "amorphous insulators on monolayer channels", "design": {"channel": "MoS2", "host": "Hf", "guest": "B", "share": 0.3, "nitrogen": 0}, "what": "one periodic stack of amorphous Hf₀.₇B₀.₃O₁.₈₅ and monolayer MoS₂, with two interfaces", "formula": "Hf28Mo12B12H8O78S24", "method": "A stack is periodic, with one perfect trigonal prismatic sheet of 12 formula units between the two faces of a film of the insulator. The film was melted and quenched alone by the learned potential PET-MAD, with every mass set to 25 u, and four hydrogens on each face, which extra anions balance (two H₂O in an oxide). Restraints kept it within 21 Å, the anions apart, and each hydrogen on an anion near its face. That potential, with D3's dispersion, laid the sheet on the film and set the stack's height. Then r²SCAN+rVV10 relaxed its atoms for up to about eight steps at Γ, and r²SCAN at one other k-point lined up the sheet and the film's middle by the potentials at their atoms. The insulator's edges are medians over 6 cells of the glass alone, which PET-MAD quenched and r²SCAN relaxed. They are from PBE0 with 1/ε∞ of exact exchange, in one snapshot of PET-MAD's zero-point and 300 K vibrations. The sheet is cut from the 2H crystal, as r²SCAN+rVV10 relaxes that. Its edges are the free sheet's in HSE06, each moved as spin–orbit coupling moves r²SCAN's. The code is our DFT code, but for the crystal, the spin–orbit shifts and the glass's ε∞, which are VASP's.", "check_against_measurements": {"summary": "This method failed its check, against 20 barriers for holes by photoemission on MoS₂ and WS₂ of one or more layers. A change of insulator was 1.31 eV off (root mean square), where 0.5 was allowed and predicting no change gives 1.28. The values were 1.0 eV off, and the worst, one each of TiO₂ and ZnO, 2.5 eV. Three changes of channel on silica were 0.95 eV off, against 0.57. Six conduction edges by internal photoemission were from 0.4 eV too low to 1.4 eV too high. These figures are from before hydrogen was tethered to the anions in the melt. The channel's gap, which the barrier for electrons subtracts, is unchecked, as are the density, the permittivity and the bonds.", "properties": {}}, "caveats": ["The barriers rest on the dipoles of the film's faces, which the potential and the assumed amount of hydrogen set, and the standard errors leave that out. The potential feels no long-range field, and nothing keeps a film unpolarised. So a stack's barriers are for the film's middle, between faces whose own can differ by 2 eV. An insulator that is grown on a sheet may meet it quite differently, and its screening of the sheet's gap isn't included.", "A stack has a gap if r²SCAN gives it over 0.3 eV at its one k-point. The others are averaged in, and the mean is unsound if they are the majority.", "By our own rule, a cell is partly crystallised if its cations' strongest Bragg peak is over half a perfect crystal's. Glassy ones have 0.15 to 0.4 of it, and some lie between.", "The hybrid's gaps of these glasses can miss those of real films by about 2 eV either way. Silica's is 9.9 eV against a measured 8.9 (Afanas'ev and Stesmans, 2000).", "The quick quench leaves defects in some films, such as molecules of water, or silicon with under four anions."], "against_photoemission": "This very pair wasn't compared. In the check's HfO₂ on multilayer MoS₂, the barrier for holes is 0.19 eV above the median of 2 series of measurements (whose values span 0.2 eV). This design may miss by another amount.", "this_stack": {"electron_barrier_ev": 2.562, "hole_barrier_ev": 2.162, "r2scan_gap_at_one_k_point_ev": 2.131}, "mean_of_all_stacks": {"electron_barrier_ev": 2.389, "hole_barrier_ev": 2.337, "percent_with_a_gap": 100.0}, "partly_crystallised": false, "strongest_bragg_peak_of_the_cations": 0.158, "closest_pair_across_without_hydrogen": {"atoms": "S–B", "angstrom": 2.94}, "hydrogens_on_no_anion": 0, "oxygens_with_two_or_more_hydrogens": 0, "quench_ps": 13.8, "structure_from_learned_potential": {"lattice_angstrom": [[11.0, 0.0, 0.0], [-5.5, 9.526, 0.0], [0.0, 0.0, 24.365]], "sites_fractional": [["Mo", 0.1731, 0.6662, 0.0575], ["S", 0.8397, 0.3344, 0.9948], ["S", 0.8404, 0.3329, 0.1217], ["Mo", 0.34, 0.9994, 0.0574], ["S", 0.0063, 0.6657, 0.9939], ["S", 0.0079, 0.6675, 0.1215], ["Mo", 0.1746, 0.166, 0.0571], ["S", 0.8402, 0.8321, 0.9936], ["S", 0.8409, 0.8332, 0.1211], ["Mo", 0.3401, 0.4986, 0.0574], ["S", 0.0075, 0.1663, 0.9933], ["S", 0.0082, 0.1663, 0.1208], ["Mo", 0.5061, 0.832, 0.0576], ["S", 0.1734, 0.4994, 0.9936], ["S", 0.1729, 0.4994, 0.1211], ["Mo", 0.5071, 0.3325, 0.0577], ["S", 0.1742, 0.9996, 0.9934], ["S", 0.174, 0.0001, 0.1211], ["Mo", 0.6743, 0.6655, 0.0574], ["S", 0.3413, 0.3327, 0.9934], ["S", 0.3399, 0.3324, 0.1213], ["Mo", 0.8409, 0.999, 0.0571], ["S", 0.5073, 0.6658, 0.9937], ["S", 0.5079, 0.6662, 0.1207], ["Mo", 0.6729, 0.1658, 0.0579], ["S", 0.3399, 0.8327, 0.9936], ["S", 0.3395, 0.8329, 0.1214], ["Mo", 0.8401, 0.5004, 0.0583], ["S", 0.5073, 0.166, 0.9939], ["S", 0.506, 0.1655, 0.1216], ["Mo", 0.0076, 0.833, 0.0574], ["S", 0.6739, 0.4989, 0.994], ["S", 0.6732, 0.4996, 0.1217], ["Mo", 0.0069, 0.3327, 0.0574], ["S", 0.6722, 0.9982, 0.9942], ["S", 0.6746, 0.9988, 0.1209], ["B", 0.7244, 0.3348, 0.6486], ["O", 0.5179, 0.4417, 0.5281], ["O", 0.1647, 0.9126, 0.6893], ["Hf", 0.4166, 0.5147, 0.7213], ["Hf", 0.8201, 0.1195, 0.8177], ["O", 0.6063, 0.0166, 0.2431], ["O", 0.2437, 0.418, 0.3925], ["O", 0.0847, 0.6796, 0.7089], ["O", 0.4736, 0.5993, 0.4258], ["O", 0.7869, 0.1594, 0.8917], ["O", 0.1491, 0.2925, 0.2781], ["Hf", 0.5992, 0.9475, 0.5473], ["O", 0.6323, 0.777, 0.5691], ["O", 0.6264, 0.3395, 0.683], ["O", 0.7399, 0.3725, 0.8381], ["B", 0.8955, 0.7558, 0.5098], ["O", 0.0579, 0.0428, 0.6206], ["O", 0.0535, 0.4248, 0.6615], ["O", 0.8768, 0.779, 0.8563], ["O", 0.9551, 0.4878, 0.4291], ["Hf", 0.4533, 0.7882, 0.4085], ["Hf", 0.9533, 0.9152, 0.6887], ["O", 0.7589, 0.6592, 0.4931], ["O", 0.3458, 0.3288, 0.692], ["Hf", 0.9814, 0.0784, 0.5495], ["Hf", 0.1823, 0.7274, 0.5253], ["O", 0.0993, 0.0074, 0.2728], ["O", 0.2426, 0.7041, 0.4494], ["O", 0.6288, 0.2961, 0.4589], ["O", 0.1232, 0.6524, 0.8057], ["O", 0.5471, 0.9224, 0.6329], ["B", 0.3944, 0.4677, 0.3964], ["O", 0.9399, 0.7396, 0.6523], ["B", 0.0804, 0.7614, 0.6622], ["O", 0.5939, 0.5555, 0.862], ["B", 0.3057, 0.0603, 0.5339], ["O", 0.6242, 0.5996, 0.6611], ["Hf", 0.5618, 0.376, 0.828], ["Hf", 0.3606, 0.9193, 0.6366], ["O", 0.3851, 0.8726, 0.8252], ["B", 0.1131, 0.1459, 0.7753], ["Hf", 0.8028, 0.5025, 0.4609], ["B", 0.8309, 0.3961, 0.7966], ["O", 0.8062, 0.0858, 0.5503], ["Hf", 0.4243, 0.1339, 0.4344], ["O", 0.7563, 0.2032, 0.3271], ["O", 0.1138, 0.1013, 0.7226], ["O", 0.3142, 0.3072, 0.586], ["O", 0.7352, 0.2252, 0.6324], ["O", 0.9807, 0.6946, 0.5055], ["Hf", 0.9208, 0.3499, 0.5918], ["O", 0.5522, 0.7341, 0.7388], ["O", 0.9912, 0.1501, 0.374], ["Hf", 0.9462, 0.2411, 0.3163], ["O", 0.3723, 0.1993, 0.5134], ["O", 0.3485, 0.5902, 0.2341], ["O", 0.6745, 0.0877, 0.7628], ["Hf", 0.2561, 0.1518, 0.653], ["O", 0.4462, 0.4941, 0.336], ["O", 0.3755, 0.8469, 0.5582], ["O", 0.083, 0.7526, 0.3513], ["O", 0.6333, 0.423, 0.2683], ["O", 0.2327, 0.0725, 0.3921], ["O", 0.4228, 0.1185, 0.6777], ["O", 0.3796, 0.5962, 0.6515], ["Hf", 0.1919, 0.9451, 0.3258], ["O", 0.5788, 0.1125, 0.5178], ["Hf", 0.5358, 0.8934, 0.7708], ["O", 0.4067, 0.3443, 0.4127], ["O", 0.7937, 0.3498, 0.5256], ["O", 0.0673, 0.4524, 0.3216], ["O", 0.6877, 0.8954, 0.8236], ["O", 0.1024, 0.5311, 0.5578], ["O", 0.2298, 0.9983, 0.8125], ["O", 0.7886, 0.9225, 0.6704], ["Hf", 0.1135, 0.6067, 0.3816], ["O", 0.3589, 0.5628, 0.5334], ["Hf", 0.7082, 0.7174, 0.8124], ["O", 0.2336, 0.2149, 0.8059], ["O", 0.0569, 0.2797, 0.5814], ["O", 0.5015, 0.2333, 0.7644], ["Hf", 0.5518, 0.6351, 0.5053], ["O", 0.3106, 0.6686, 0.3486], ["Hf", 0.1678, 0.2129, 0.413], ["O", 0.7313, 0.5246, 0.3901], ["Hf", 0.5754, 0.4081, 0.3431], ["O", 0.9876, 0.1131, 0.7964], ["O", 0.9358, 0.8865, 0.5244], ["O", 0.4432, 0.9755, 0.4066], ["B", 0.2899, 0.1368, 0.8281], ["O", 0.8678, 0.1088, 0.2455], ["O", 0.5865, 0.8952, 0.3513], ["B", 0.5154, 0.2265, 0.7113], ["O", 0.3719, 0.8608, 0.7188], ["O", 0.3999, 0.2071, 0.8632], ["Hf", 0.2391, 0.4676, 0.5938], ["O", 0.9218, 0.34, 0.7949], ["Hf", 0.2148, 0.8431, 0.7666], ["O", 0.8437, 0.7563, 0.7459], ["O", 0.5144, 0.2077, 0.3587], ["O", 0.3025, 0.0454, 0.5891], ["O", 0.1052, 0.174, 0.4868], ["O", 0.2666, 0.9635, 0.4946], ["O", 0.5977, 0.5156, 0.7616], ["Hf", 0.7698, 0.5725, 0.6972], ["O", 0.8508, 0.479, 0.7521], ["B", 0.7359, 0.061, 0.2416], ["O", 0.5681, 0.8337, 0.4782], ["Hf", 0.0675, 0.4942, 0.7367], ["O", 0.1608, 0.7632, 0.6163], ["B", 0.6687, 0.2466, 0.5039], ["O", 0.8276, 0.468, 0.6347], ["Hf", 0.5534, 0.0477, 0.3268], ["B", 0.405, 0.3238, 0.5438], ["Hf", 0.6016, 0.7687, 0.6494], ["O", 0.2458, 0.4996, 0.7553], ["Hf", 0.2784, 0.5016, 0.3028], ["O", 0.3605, 0.9745, 0.2929], ["H", 0.6653, 0.4352, 0.2312], ["H", 0.1593, 0.2154, 0.2644], ["H", 0.4062, 0.6571, 0.207], ["H", 0.0041, 0.9765, 0.2627], ["H", 0.8726, 0.7537, 0.8943], ["H", 0.1663, 0.6448, 0.8388], ["H", 0.3992, 0.942, 0.8525], ["H", 0.7746, 0.2385, 0.8991]]}, "structure_after_r2scan": {"lattice_angstrom": [[11.0, 0.0, 0.0], [-5.5, 9.526, 0.0], [0.0, 0.0, 24.365]], "sites_fractional": [["Mo", 0.2045, 0.6548, 0.0601], ["S", 0.8714, 0.3241, 0.9969], ["S", 0.8717, 0.3215, 0.1245], ["Mo", 0.3716, 0.9888, 0.0599], ["S", 0.0377, 0.6549, 0.9962], ["S", 0.0391, 0.6561, 0.1246], ["Mo", 0.2049, 0.1553, 0.0596], ["S", 0.8716, 0.8213, 0.996], ["S", 0.8716, 0.8224, 0.124], ["Mo", 0.3713, 0.4885, 0.0599], ["S", 0.0381, 0.1553, 0.9953], ["S", 0.0385, 0.1552, 0.1238], ["Mo", 0.5379, 0.8213, 0.0601], ["S", 0.2047, 0.4886, 0.9957], ["S", 0.2035, 0.4871, 0.1237], ["Mo", 0.5377, 0.3216, 0.06], ["S", 0.2049, 0.9884, 0.9956], ["S", 0.2054, 0.9893, 0.1241], ["Mo", 0.7043, 0.6552, 0.06], ["S", 0.3717, 0.3224, 0.9957], ["S", 0.3708, 0.3217, 0.1241], ["Mo", 0.8719, 0.9887, 0.0596], ["S", 0.5381, 0.6554, 0.9957], ["S", 0.5379, 0.6547, 0.1241], ["Mo", 0.7046, 0.1553, 0.0601], ["S", 0.3713, 0.8216, 0.9959], ["S", 0.3712, 0.8219, 0.1241], ["Mo", 0.8716, 0.4893, 0.0609], ["S", 0.5384, 0.1554, 0.9957], ["S", 0.5378, 0.1552, 0.1241], ["Mo", 0.0388, 0.8222, 0.0601], ["S", 0.7052, 0.4885, 0.9961], ["S", 0.7037, 0.4886, 0.1243], ["Mo", 0.0379, 0.3216, 0.0597], ["S", 0.7039, 0.9878, 0.996], ["S", 0.7055, 0.9882, 0.1234], ["B", 0.7216, 0.3402, 0.6495], ["O", 0.5075, 0.4418, 0.5244], ["O", 0.1588, 0.9158, 0.6884], ["Hf", 0.4111, 0.52, 0.7206], ["Hf", 0.8129, 0.1199, 0.817], ["O", 0.5925, 0.0047, 0.2423], ["O", 0.2294, 0.4205, 0.391], ["O", 0.0771, 0.6832, 0.7086], ["O", 0.4602, 0.5997, 0.4243], ["O", 0.7874, 0.1648, 0.8913], ["O", 0.1377, 0.3008, 0.272], ["Hf", 0.5887, 0.9478, 0.5461], ["O", 0.6218, 0.7776, 0.568], ["O", 0.6213, 0.3443, 0.6829], ["O", 0.7323, 0.3697, 0.837], ["B", 0.8855, 0.7573, 0.5105], ["O", 0.0518, 0.0474, 0.6203], ["O", 0.0509, 0.4309, 0.6604], ["O", 0.8754, 0.7957, 0.8544], ["O", 0.9412, 0.4902, 0.429], ["Hf", 0.4402, 0.7881, 0.4077], ["Hf", 0.9479, 0.9205, 0.689], ["O", 0.7488, 0.6623, 0.4935], ["O", 0.3353, 0.3361, 0.6888], ["Hf", 0.9721, 0.0808, 0.5494], ["Hf", 0.1726, 0.7292, 0.5248], ["O", 0.087, 0.01, 0.2714], ["O", 0.231, 0.7046, 0.4486], ["O", 0.6173, 0.2932, 0.458], ["O", 0.1166, 0.6539, 0.805], ["O", 0.5393, 0.9247, 0.632], ["B", 0.3799, 0.4695, 0.3944], ["O", 0.9332, 0.7448, 0.652], ["B", 0.0732, 0.7655, 0.6618], ["O", 0.596, 0.5616, 0.8623], ["B", 0.2952, 0.0605, 0.5327], ["O", 0.6176, 0.6037, 0.6614], ["Hf", 0.5571, 0.3799, 0.8277], ["Hf", 0.3531, 0.9227, 0.636], ["O", 0.3744, 0.8722, 0.8256], ["B", 0.1054, 0.1463, 0.7745], ["Hf", 0.7888, 0.5029, 0.4617], ["B", 0.8236, 0.3961, 0.7952], ["O", 0.7964, 0.0872, 0.5492], ["Hf", 0.4119, 0.1336, 0.4326], ["O", 0.744, 0.2, 0.3229], ["O", 0.1127, 0.1057, 0.7218], ["O", 0.306, 0.3096, 0.5837], ["O", 0.7343, 0.2302, 0.6352], ["O", 0.97, 0.6955, 0.506], ["Hf", 0.9139, 0.3521, 0.5908], ["O", 0.5471, 0.7404, 0.7383], ["O", 0.9824, 0.1546, 0.3703], ["Hf", 0.9363, 0.244, 0.3125], ["O", 0.3584, 0.1986, 0.5108], ["O", 0.3451, 0.6084, 0.2338], ["O", 0.6654, 0.0891, 0.7632], ["Hf", 0.2502, 0.1568, 0.6512], ["O", 0.4315, 0.4958, 0.3343], ["O", 0.366, 0.8479, 0.5576], ["O", 0.0713, 0.753, 0.3508], ["O", 0.6237, 0.43, 0.269], ["O", 0.2202, 0.0735, 0.3902], ["O", 0.4169, 0.1242, 0.6765], ["O", 0.3746, 0.6019, 0.6509], ["Hf", 0.177, 0.9449, 0.3242], ["O", 0.5672, 0.1139, 0.5197], ["Hf", 0.5266, 0.896, 0.7716], ["O", 0.3922, 0.3451, 0.4101], ["O", 0.7804, 0.3513, 0.5263], ["O", 0.0547, 0.4549, 0.3203], ["O", 0.6774, 0.8982, 0.8247], ["O", 0.0946, 0.5327, 0.5574], ["O", 0.2233, 0.0034, 0.8117], ["O", 0.784, 0.9264, 0.6685], ["Hf", 0.1005, 0.6065, 0.3813], ["O", 0.35, 0.5641, 0.5333], ["Hf", 0.7022, 0.7233, 0.8122], ["O", 0.2225, 0.2179, 0.8068], ["O", 0.0489, 0.2815, 0.5813], ["O", 0.4921, 0.2389, 0.7634], ["Hf", 0.541, 0.6372, 0.5036], ["O", 0.2975, 0.671, 0.3474], ["Hf", 0.1554, 0.2149, 0.4114], ["O", 0.7141, 0.5241, 0.3916], ["Hf", 0.5608, 0.4095, 0.3434], ["O", 0.975, 0.1059, 0.7931], ["O", 0.9261, 0.8879, 0.5257], ["O", 0.4316, 0.9761, 0.4055], ["B", 0.2823, 0.1416, 0.828], ["O", 0.8559, 0.1038, 0.2438], ["O", 0.5733, 0.8942, 0.3502], ["B", 0.5088, 0.2317, 0.7104], ["O", 0.365, 0.8663, 0.719], ["O", 0.3933, 0.2127, 0.8627], ["Hf", 0.2315, 0.4697, 0.5944], ["O", 0.9131, 0.3385, 0.7919], ["Hf", 0.2066, 0.8468, 0.7663], ["O", 0.8369, 0.7606, 0.7458], ["O", 0.5044, 0.2094, 0.3576], ["O", 0.2975, 0.0499, 0.5881], ["O", 0.0913, 0.1739, 0.4851], ["O", 0.2534, 0.9613, 0.4943], ["O", 0.5898, 0.5201, 0.7618], ["Hf", 0.7639, 0.5775, 0.6967], ["O", 0.8441, 0.4839, 0.7523], ["B", 0.7231, 0.0528, 0.2414], ["O", 0.5573, 0.835, 0.4769], ["Hf", 0.0611, 0.4979, 0.7358], ["O", 0.1532, 0.7662, 0.6158], ["B", 0.6564, 0.2468, 0.5042], ["O", 0.8229, 0.4735, 0.6345], ["Hf", 0.5402, 0.0463, 0.3254], ["B", 0.394, 0.3244, 0.5407], ["Hf", 0.5957, 0.7734, 0.6483], ["O", 0.2406, 0.5063, 0.7548], ["Hf", 0.2666, 0.5066, 0.3009], ["O", 0.3469, 0.9745, 0.2925], ["H", 0.6478, 0.4486, 0.2311], ["H", 0.1491, 0.2241, 0.2585], ["H", 0.4102, 0.7032, 0.2232], ["H", 0.9943, 0.9817, 0.2582], ["H", 0.878, 0.7803, 0.8931], ["H", 0.1638, 0.6472, 0.8371], ["H", 0.3868, 0.9367, 0.8549], ["H", 0.7739, 0.2435, 0.8984]]}, "definitions": "The barrier for holes is the channel's valence edge less the insulator's, and that for electrons is the insulator's conduction edge less the channel's. By our own rule, the glass's valence edge passes over one filled level for every 20 anions, which in oxides usually puts it 0.2 to 0.7 eV under the highest, and with nitrogen can put it further. Its conduction edge passes over up to as many empty levels that are spread over fewer than ten atoms.", "run_times": ["r²SCAN and HSE06 on the channel in our DFT code, 2 runs (3 to 12 atoms): 8 to 30 s each on 16 vCPUs (AMD EPYC, Intel Xeon).", "melt, quench and vibrations of the glass with PET-MAD, 6 runs (114 atoms): 2,538 to 2,713 s each on 4 vCPUs (AMD EPYC).", "r²SCAN relaxation of the glass in our DFT code, 6 runs (114 atoms): 170 to 969 s each on 16 vCPUs (AMD EPYC, Intel Xeon).", "levels of the glass in our DFT code, once with HSE06 and twice with dielectric-dependent PBE0, 6 runs (114 atoms): 505 to 909 s each on 16 vCPUs (AMD EPYC, Intel Xeon).", "melt and quench of the film with PET-MAD, 16 runs (126 atoms): 1,660 to 2,568 s each on 4 vCPUs (AMD EPYC).", "relaxation of the sheet on the film with PET-MAD and D3, 16 runs (162 atoms): 400 to 730 s each on 4 vCPUs (AMD EPYC).", "r²SCAN+rVV10 relaxation of the stack in our DFT code, 16 runs (162 atoms): 93 to 201 s each on 16 vCPUs (AMD EPYC, Intel Xeon)."]}